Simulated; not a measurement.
{"formula": "Y2NiP2", "space_group": "P6_3/mmc", "property": "electric field gradients and quadrupole couplings", "method": {"name": "r²SCAN", "program": "our DFT code", "known_error": "In our tests on 74 crystals, 83 quadrupole couplings of various elements lay typically 10% from the measured ones, and within 25% four times in five, though small ones can be far off."}, "notes": ["The gradients are for atoms at rest. Vzz is the tensor's principal value of largest size. A coupling is the size of eQVzz/h, for the isotope's tabulated quadrupole moment Q (Stone, IAEA, INDC(NDS)-0833, 2021). A site's number counts its element's sites in the structure's order.", "The gradient at Ni is less sure than the known error says. In our repeats of gradients over 0.3 × 10²¹ V/m² that passed our other checks, our DFT code's and VASP's sizes differed by over a quarter at 17 of 48 sites of Ni and 12 of 44 of Ir, against 4% of all others."], "caution": "Some of these results are doubtful; see the notes after them.", "structure": {"cell": {"a": 3.939, "c": 14.217}, "sites": [["Y", "4f", "1/3", "2/3", 0.6157], ["Ni", "2b", 0, 0, 0.25], ["P", "2a", 0, 0, 0], ["P", "2c", "1/3", "2/3", 0.25]], "relaxed_in": "r²SCAN", "starting_structure": "a calculated one from the Alexandria database"}, "values": {"sites": {"Y": {"Vzz_1e21_V_per_m2": -1.23, "asymmetry": 0.0}, "Ni": {"Vzz_1e21_V_per_m2": 4.42, "asymmetry": 0.0, "Vzz_axis": "along c", "isotope": "61Ni", "quadrupole_coupling_size_MHz": 17.3, "highest_NQR_line_MHz": 8.66}, "P1": {"Vzz_1e21_V_per_m2": 1.16, "asymmetry": 0.0}, "P2": {"Vzz_1e21_V_per_m2": -1.39, "asymmetry": 0.0}}}, "ground_state": {"method": "r²SCAN", "program": "our DFT code", "energy_above_hull_meV_per_atom": 17, "magnetic_order": "none"}, "notes_on_the_results": {"notes": ["By Löwdin's projections, Ni's d orbitals hold 8.94 electrons, and dxy + dx²−y² − (dxz + dyz)/2 − dz² is −0.15, with z along the axis of Vzz. These counts move charge from anions to cations, so they compare only between sites with like neighbours, and to about 0.03 electron. A positive imbalance makes Vzz more positive, but uneven p orbitals, which aren't counted, often outweigh it.", "At Y, P1 and P2, a coarser mesh of k-points may change the gradient by up to a quarter, or by 0.04 × 10²¹ V/m² where it is small."]}, "run_times": {"this_property": ["Our DFT code, r²SCAN single point with electric field gradients (10 atoms, 2,646 k-points): 13 s on 16 vCPUs (AMD EPYC).", "Our DFT code, r²SCAN single point with electric field gradients (10 atoms, 1,280 k-points): 22 s on 4 vCPUs (AMD EPYC).", "Our DFT code, r²SCAN single point (10 atoms, 676 k-points): 27 s on 4 vCPUs (AMD EPYC).", "Together these used 6.7 vCPU-minutes."]}}